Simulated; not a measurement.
{"material": "amorphous SiO₂/largely crystalline HfO₂ with an oxide layer of 75% Ga and 25% Te", "family": "dipole layers between amorphous silica and largely crystalline hafnia", "design": {"dopant": "Te", "codopant": "Ga", "share": 75}, "added_cations_1e14_per_cm2": {"Ga": 5.44, "Te": 1.81}, "method": "Learned potentials made this structure. NEP89 quenched the two films, and PET-MAD relaxed them, and then, with every mass set to 25 u, melted the middle of the stack at 5000 K, held it at 3200 K for 4.5 ps, cooled it to 1400 K in 9 ps and then to 100 K, and relaxed it. r²SCAN at 500 eV (PAW, Γ point, dipole correction) then relaxed it for up to 12 steps, towards 0.12 eV/Å. Atoms tagged 0 stayed where the potentials put them, and those tagged 2 moved as one body. The undoped stacks' and crystalline oxides' values were calculated beforehand in the DFT code, with the same PAW files. A threshold shift is the vacuum step of a blank, which is the same stack with a layer of HfO₂, less this stack's.", "check_against_measurements": "This method missed its check: for six elements, differences between mean shifts were 0.32 V off, where 0.25 was allowed and predicting no change gives 0.44. That supports a large change's direction, and not its size. The other quantities are unchecked. No measured shift was compared for Ga. No measured shift was compared for Te.", "limits": "There is no silicon channel, gate metal or fixed charge, and the layer was put at the interface by hand. The potentials have no explicit long-range electrostatics. PET-MAD's energies favour large dipoles more than r²SCAN's do, so it probably exaggerates differences between layers. The slab's free faces can set its gap. The melt's height is fixed by an assumed volume for each oxide, which the added thickness mostly repeats.", "note": "This is one small glass. Its step scatters from glass to glass by 0.6 to 1.2 V, depending on the layer, so only the mean of many is a prediction. A state's shares are as the DFT code divides it among the atoms, and another division would give other shares.", "zero_of_the_shifts": "The blank only adds HfO₂ to HfO₂, which should shift nothing, yet its vacuum step lies 0.26 ± 0.05 V from that of the stack with no layer, for an unknown cause. So the zero of these shifts is unsure by about that much, and those from the blank were mostly more negative than the measured ones. This layer's mean shift is negative from the blank and positive from the stack with no layer, so the calculation doesn't show which way it moves a threshold.", "threshold_shift_of_all_cells_V": {"mean": -0.071, "standard_error": 0.067, "cells": 128, "mean_from_the_stack_with_no_layer": 0.193}, "r2SCAN": {"vacuum_step_hafnia_less_silica_eV": -1.944, "slab_gap_eV": 3.877, "highest_filled_state_shares": {"O": 0.96, "Si": 0.03, "Hf": 0.0, "Ga": 0.01, "Te": 0.0}, "lowest_empty_state_shares": {"O": 0.46, "Si": 0.01, "Hf": 0.21, "Ga": 0.1, "Te": 0.22}, "threshold_shift_V": 0.351, "largest_force_left_eV_per_angstrom": 0.082, "dopants": {"Ga": {"effective_coordination_number": 4.09, "oxygen_bond_angstrom": 1.871, "share_of_its_oxygens_on_Si": 0.48, "share_of_its_oxygens_on_Hf": 0.52}, "Te": {"effective_coordination_number": 3.08, "oxygen_bond_angstrom": 1.909, "share_of_its_oxygens_on_Si": 0.2, "share_of_its_oxygens_on_Hf": 0.4}}, "Si_O_Si_bridges": 39, "oxygens_on_one_Si": 18, "O_O_bonds": 0}, "structure_from_the_learned_potentials": {"cell_angstrom": [10.5, 10.5, 29.0], "elements": "O O O Si O O Si O O Si Si Si O O Si Si O Si O Si O Si Si Si O O Si O Si O O O Si Si O O Si O O Si O O Si O O O O O O O O O O Si O Si Si O O Si O O O O O O O O Si O O O O O O O Hf Hf Hf Hf Hf Hf O Hf O Hf O O O O Hf O Hf O O O Hf O O Hf O O O O O O Hf Hf O O O O Hf Hf O O O O O O O O O O Hf O O O O O Hf Hf Hf Hf O Hf O Hf O O O O O Hf O Ga Te Ga Ga O O O O Ga O O Te O Ga O O O O Ga O", "tags": "100100001000001110111101111100100010100001000010111100110001100001110101211222212111111212221122221122111111212121212111212221212211222212121221111111111111111111111", "positions_angstrom": [[3.379, 1.775, 12.438], [1.394, 6.51, 7.48], [8.62, 4.161, 5.223], [0.448, 6.661, 11.184], [8.257, 10.079, 8.762], [5.277, 7.773, 5.694], [3.845, 8.242, 6.262], [9.301, 0.424, 6.661], [5.094, 8.606, 9.964], [4.896, 7.31, 8.973], [1.675, 0.043, 8.848], [8.517, 4.153, 8.35], [9.757, 8.275, 7.394], [2.667, 0.768, 7.811], [7.667, 0.788, 9.806], [0.608, 2.095, 14.545], [5.928, 2.365, 12.107], [6.628, 7.547, 6.548], [4.617, 6.107, 10.013], [1.382, 9.564, 11.723], [4.074, 4.259, 12.167], [6.37, 8.801, 10.926], [4.367, 3.67, 6.265], [7.898, 5.139, 16.386], [8.787, 1.435, 10.759], [1.282, 5.547, 12.059], [8.026, 6.093, 10.91], [10.427, 9.923, 12.284], [2.022, 5.938, 6.097], [6.277, 7.185, 8.115], [6.83, 10.316, 10.796], [3.202, 4.806, 6.131], [3.911, 0.792, 6.8], [8.727, 9.536, 7.312], [6.671, 2.041, 9.358], [3.847, 7.892, 7.866], [3.075, 0.622, 13.498], [3.892, 2.138, 5.842], [4.679, 3.568, 7.855], [0.535, 7.675, 8.2], [0.061, 2.708, 6.391], [7.822, 1.009, 13.538], [7.195, 4.681, 5.893], [7.486, 8.92, 6.48], [1.434, 8.998, 8.444], [0.747, 5.16, 5.38], [1.928, 1.18, 14.483], [3.81, 9.864, 6.02], [0.187, 6.881, 9.585], [1.001, 3.644, 14.838], [7.44, 7.599, 10.598], [2.563, 9.765, 12.83], [7.202, 4.192, 7.431], [10.064, 4.243, 6.042], [5.935, 8.734, 12.494], [6.306, 7.822, 13.752], [5.148, 2.332, 8.783], [7.341, 6.294, 5.832], [0.371, 0.977, 8.647], [4.396, 2.76, 11.683], [1.917, 10.45, 10.448], [2.702, 7.331, 5.508], [9.688, 4.899, 7.493], [8.979, 2.593, 8.467], [5.714, 4.137, 5.415], [7.897, 7.683, 13.899], [5.296, 6.52, 13.566], [8.316, 5.048, 9.679], [9.943, 1.676, 7.515], [6.928, 5.333, 11.816], [5.21, 1.019, 7.796], [10.25, 2.141, 13.217], [9.958, 0.885, 23.777], [6.36, 5.409, 16.007], [8.52, 1.358, 17.69], [1.209, 3.278, 21.762], [2.962, 4.695, 22.243], [1.209, 2.032, 23.349], [8.215, 7.277, 23.353], [8.216, 5.442, 19.644], [6.461, 4.696, 22.242], [6.744, 0.418, 18.271], [10.169, 9.016, 15.793], [8.364, 8.581, 19.681], [4.347, 0.334, 14.454], [9.678, 3.008, 17.167], [4.81, 3.452, 17.518], [8.22, 8.526, 21.77], [9.936, 4.463, 20.166], [1.211, 5.806, 21.962], [9.962, 9.941, 22.255], [1.212, 8.527, 21.769], [1.194, 3.543, 19.562], [4.49, 6.616, 17.817], [9.965, 8.573, 23.732], [2.96, 8.575, 23.725], [8.21, 2.03, 23.347], [2.958, 3.328, 23.718], [6.87, 7.092, 19.514], [4.716, 6.45, 15.758], [9.959, 3.326, 23.723], [4.71, 0.557, 21.959], [0.852, 9.668, 17.927], [0.68, 4.174, 17.768], [6.531, 9.645, 20.071], [0.466, 1.84, 18.766], [4.362, 9.706, 16.13], [5.066, 8.073, 19.539], [4.712, 5.81, 21.954], [8.148, 4.457, 17.914], [6.458, 3.326, 23.713], [2.948, 4.73, 19.794], [2.958, 9.943, 22.252], [1.553, 5.321, 14.02], [2.965, 6.132, 23.771], [6.388, 4.573, 20.13], [8.212, 0.553, 21.963], [9.596, 7.036, 19.582], [2.988, 2.273, 19.547], [1.408, 7.081, 17.949], [2.96, 0.887, 23.774], [8.677, 6.535, 16.454], [1.208, 0.555, 21.964], [4.708, 3.283, 21.759], [6.46, 9.944, 22.251], [5.998, 1.754, 19.45], [6.462, 6.133, 23.77], [1.333, 7.973, 11.522], [8.216, 3.278, 21.761], [8.213, 5.806, 21.959], [2.13, 0.716, 18.627], [4.846, 3.283, 19.571], [4.709, 2.033, 23.343], [4.713, 7.279, 23.349], [9.961, 6.131, 23.775], [9.962, 4.693, 22.247], [8.228, 9.427, 17.88], [1.212, 7.278, 23.354], [6.047, 2.983, 14.839], [6.463, 8.575, 23.723], [3.221, 0.69, 16.993], [4.711, 8.532, 21.767], [6.458, 0.886, 23.772], [1.138, 8.382, 19.628], [8.691, 3.936, 15.614], [9.333, 0.827, 12.35], [7.277, 2.793, 13.377], [9.246, 7.557, 15.076], [9.715, 10.362, 17.077], [0.541, 6.81, 14.886], [2.59, 9.885, 20.014], [4.219, 2.462, 10.1], [3.02, 8.264, 15.921], [2.89, 6.168, 18.611], [10.373, 1.524, 15.93], [3.209, 5.441, 15.07], [4.58, 2.378, 15.973], [5.76, 0.955, 16.565], [1.226, 8.013, 16.31], [10.04, 9.619, 20.177], [5.668, 8.302, 15.23], [5.182, 9.344, 17.988], [9.424, 6.364, 11.712], [5.129, 5.672, 11.759], [3.111, 7.478, 19.901]]}, "structure_after_r2SCAN": {"cell_angstrom": [10.5, 10.5, 29.0], "elements": "O O O Si O O Si O O Si Si Si O O Si Si O Si O Si O Si Si Si O O Si O Si O O O Si Si O O Si O O Si O O Si O O O O O O O O O O Si O Si Si O O Si O O O O O O O O Si O O O O O O O Hf Hf Hf Hf Hf Hf O Hf O Hf O O O O Hf O Hf O O O Hf O O Hf O O O O O O Hf Hf O O O O Hf Hf O O O O O O O O O O Hf O O O O O Hf Hf Hf Hf O Hf O Hf O O O O O Hf O Ga Te Ga Ga O O O O Ga O O Te O Ga O O O O Ga O", "tags": "100100001000001110111101111100100010100001000010111100110001100001110101211222212111111212221122221122111111212121212111212221212211222212121221111111111111111111111", "positions_angstrom": [[3.143, 1.848, 12.368], [1.394, 6.51, 7.48], [8.62, 4.161, 5.223], [0.4, 6.639, 11.167], [8.257, 10.079, 8.762], [5.277, 7.773, 5.694], [3.845, 8.242, 6.262], [9.301, 0.424, 6.661], [5.05, 8.612, 9.955], [4.896, 7.31, 8.973], [1.675, 0.043, 8.848], [8.517, 4.153, 8.35], [9.757, 8.275, 7.394], [2.667, 0.768, 7.811], [7.651, 0.798, 9.774], [0.512, 2.065, 14.46], [5.737, 2.177, 12.16], [6.628, 7.547, 6.548], [4.601, 6.097, 9.989], [1.351, 9.527, 11.694], [4.069, 4.238, 12.129], [6.319, 8.831, 10.911], [4.367, 3.67, 6.265], [7.744, 5.212, 16.232], [8.746, 1.453, 10.748], [1.206, 5.498, 12.035], [7.977, 6.092, 10.907], [10.397, 9.9, 12.251], [2.022, 5.938, 6.097], [6.277, 7.185, 8.115], [6.794, 10.333, 10.743], [3.202, 4.806, 6.131], [3.911, 0.792, 6.8], [8.727, 9.536, 7.312], [6.664, 2.076, 9.367], [3.847, 7.892, 7.866], [2.963, 0.648, 13.407], [3.892, 2.138, 5.842], [4.679, 3.568, 7.855], [0.535, 7.675, 8.2], [0.061, 2.708, 6.391], [7.793, 0.974, 13.492], [7.195, 4.681, 5.893], [7.486, 8.92, 6.48], [1.434, 8.998, 8.444], [0.747, 5.16, 5.38], [1.789, 1.097, 14.421], [3.81, 9.864, 6.02], [0.156, 6.879, 9.574], [0.901, 3.59, 14.87], [7.371, 7.601, 10.628], [2.542, 9.741, 12.784], [7.202, 4.192, 7.431], [10.064, 4.243, 6.042], [5.851, 8.842, 12.467], [6.187, 7.875, 13.684], [5.148, 2.332, 8.783], [7.341, 6.294, 5.832], [0.371, 0.977, 8.647], [4.28, 2.731, 11.646], [1.899, 10.432, 10.444], [2.702, 7.331, 5.508], [9.688, 4.899, 7.493], [8.979, 2.593, 8.467], [5.714, 4.137, 5.415], [7.765, 7.667, 13.818], [5.172, 6.586, 13.457], [8.299, 5.057, 9.673], [9.943, 1.676, 7.515], [6.884, 5.304, 11.796], [5.21, 1.019, 7.796], [10.212, 2.179, 13.102], [9.783, 1.04, 23.583], [6.202, 5.467, 15.861], [8.358, 1.507, 17.556], [1.034, 3.433, 21.567], [2.786, 4.85, 22.049], [1.034, 2.187, 23.155], [8.04, 7.432, 23.158], [8.057, 5.56, 19.423], [6.286, 4.851, 22.048], [6.606, 0.567, 18.118], [10.02, 9.069, 15.64], [8.206, 8.706, 19.488], [4.278, 0.442, 14.326], [9.553, 3.115, 16.973], [4.662, 3.553, 17.316], [8.045, 8.681, 21.576], [9.76, 4.603, 19.984], [1.035, 5.96, 21.768], [9.786, 10.096, 22.061], [1.037, 8.682, 21.575], [1.023, 3.68, 19.38], [4.347, 6.704, 17.681], [9.79, 8.728, 23.538], [2.785, 8.73, 23.531], [8.035, 2.185, 23.153], [2.783, 3.483, 23.524], [6.712, 7.221, 19.344], [4.56, 6.513, 15.63], [9.784, 3.481, 23.529], [4.534, 0.712, 21.765], [0.696, 9.799, 17.757], [0.492, 4.341, 17.611], [6.385, 9.79, 19.892], [0.311, 1.989, 18.566], [4.224, 9.795, 15.994], [4.921, 8.199, 19.372], [4.537, 5.964, 21.76], [7.976, 4.484, 17.737], [6.283, 3.481, 23.519], [2.765, 4.885, 19.65], [2.783, 10.098, 22.058], [1.374, 5.291, 13.998], [2.79, 6.287, 23.577], [6.221, 4.712, 19.933], [8.037, 0.708, 21.769], [9.446, 7.175, 19.4], [2.822, 2.43, 19.337], [1.25, 7.203, 17.797], [2.785, 1.042, 23.58], [8.481, 6.628, 16.409], [1.033, 0.71, 21.77], [4.532, 3.438, 21.565], [6.285, 10.099, 22.057], [5.812, 1.895, 19.277], [6.287, 6.288, 23.576], [1.301, 7.933, 11.528], [8.041, 3.433, 21.567], [8.038, 5.961, 21.765], [1.978, 0.861, 18.432], [4.684, 3.428, 19.371], [4.534, 2.188, 23.149], [4.538, 7.434, 23.155], [9.786, 6.286, 23.581], [9.787, 4.848, 22.053], [8.073, 9.549, 17.681], [1.037, 7.433, 23.16], [6.093, 3.009, 14.778], [6.288, 8.73, 23.529], [3.098, 0.795, 16.829], [4.536, 8.686, 21.573], [6.283, 1.041, 23.578], [0.966, 8.529, 19.448], [8.605, 4.091, 15.416], [9.311, 0.809, 12.309], [7.19, 2.72, 13.232], [9.106, 7.584, 14.999], [9.557, 10.456, 16.888], [0.378, 6.802, 14.825], [2.415, 10.055, 19.835], [4.172, 2.422, 10.065], [2.877, 8.354, 15.787], [2.73, 6.314, 18.464], [10.181, 1.51, 15.788], [3.063, 5.482, 14.946], [4.508, 2.478, 15.768], [5.624, 1.053, 16.422], [1.081, 8.105, 16.154], [9.86, 9.769, 19.987], [5.533, 8.353, 15.146], [5.048, 9.451, 17.829], [9.375, 6.383, 11.701], [5.087, 5.672, 11.724], [2.948, 7.645, 19.724]]}, "run_times": ["melt and quench of 2 cells with the learned potential PET-MAD, 64 runs (165 atoms): 2,039 to 6,008 s each on 4 vCPUs (AMD EPYC, Intel Xeon).", "r²SCAN relaxation, 128 runs (165 atoms): 120 to 684 s each on 16 vCPUs (AMD EPYC, Intel Xeon).", "HSE06 single point, 4 runs (165 atoms): 611 to 783 s each on 16 vCPUs (AMD EPYC)."]}